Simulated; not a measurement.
{"formula": "GaNpCl4", "space_group": "R-3m", "property": "band gap", "method": {"name": "HSE06, without phonons or spin–orbit coupling", "program": "dft", "known_error": "We have no test on such magnets, and in our tests on four magnetic dioxides of actinides HSE06 missed the measured gap by 0.3 eV on average."}, "notes": ["Spin–orbit coupling, which is left out, splits a partly filled f shell, and may change this gap markedly.", "The remaining notes are on the crystal's structure and ground state.", "A partly filled 5f shell has several states in r²SCAN, and a calculation can end in one that is up to 0.1 eV per atom above the lowest, with another gap and another ranking of the magnetic orders.", "The ground state's moments on neptunium are the spins alone, without the orbital moments that spin–orbit coupling brings. The real moments on neptunium, and their order, may be quite different, or they may vanish.", "r²SCAN puts the filled 5f levels of neptunium too high and the empty ones too low, so the real gap may be much wider than r²SCAN's, as it was by 1.5 to 2 eV in our tests of three dioxides.", "r²SCAN+rVV10 can choose the wrong magnetic order, or give one to a crystal that really has none."], "caution": "The crystal's structure or ground state is in some doubt; see the notes after the results.", "structure": {"cell": {"a": 4.887, "c": 23.773}, "sites": [["Ga", "3a", 0, 0, 0], ["Np", "3b", 0, 0, 0.5], ["Cl", "6c", 0, 0, 0.1364], ["Cl", "6c", 0, 0, 0.3848]], "relaxed_in": "r²SCAN+rVV10", "starting_structure": "a calculated one from the Alexandria database"}, "values": {"band_gap_eV": 3.4, "gap_type": null, "least_direct_gap_eV": null, "band_gap_with_spin_orbit_eV": null}, "ground_state": {"method": "r²SCAN+rVV10", "program": "dft", "energy_above_hull_meV_per_atom": 126, "band_gap_eV": 1.7, "band_gap_with_spin_orbit_eV": 1.6, "magnetic_order": "ferromagnetic", "kind_of_order_is_decided_in_this_method": false}, "notes_on_the_results": {"notes": ["Whether the gap is direct is left open, since the calculated cell, of 12 atoms, is nearly 2 copies of a smaller one, whose bands it folds together.", "HSE06 with spin–orbit coupling isn't set up here for magnets. The change that the coupling makes in r²SCAN+rVV10 would leave a gap of 3.30 eV, but what it does to this partly filled shell there needn't hold in HSE06.", "The remaining notes are on the crystal's structure and ground state.", "The crystal's relaxation moved far from the starting structure.", "The crystal's relaxation began in space group C2/c with 12 atoms in the primitive cell, and ended within 0.03 Å of the higher symmetry of space group R-3m.", "The crystal's strongest bonds, judged by their lengths, formed layers before its relaxation, and now form a three-dimensional network.", "The magnetic order is undecided, since the lowest states are too close to rank with confidence."]}, "run_times": {"this_property": ["HSE06 single point with band energies, 2 runs (12 atoms, 30 k-points, bands at 6 k-points, spin-polarised): 2.8 to 19 min each on 16 vCPUs (AMD EPYC).", "PBEsol+U single point, 2 runs (12 atoms, 9 k-points, spin-polarised): 12 s to 2.1 min each on 4 vCPUs (Intel Xeon).", "PBEsol+U search for the lowest filling of the orbitals (12 atoms, 9 k-points, spin-polarised, light settings): 2.3 min on 4 vCPUs (Intel Xeon).", "Together these used 6.1 vCPU-hours."]}}